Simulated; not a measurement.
{"film": "Ni2Al3", "face": "Ni₂Al₃(10-11)", "precursor": "Ni(Me-amd)2", "co_reactants": ["AlI3", "H2"], "abbreviations": {"HMe-amd": "N,N'-dimethylacetamidine, C4H10N2", "Me-amd": "N,N'-dimethylacetamidinate, C4H9N2"}, "about": "A calculated cycle of thermal atomic layer deposition (ALD), in growth on one face of the film itself, so it says nothing of nucleation on another material. Its values are calculated, and use a measurement only where they say so. The precursor and the process may never have been tried, and volatility wasn't calculated. * marks an adsorbed species, (g) a gas and (s) a solid. Formulas show which atoms are joined, and no multiple bonds.", "caveat": "In rev-vdW-DF2's tests of this slab with Cl, CO and an adatom, a finer k-mesh than the energies' moved an energy of adsorption by up to 0.01 eV (0.9%), a wider cell (where the site was the same) by 0.01 eV (0.9%), and more held layers by 0.04 eV (2.9%), where the percentages are of those energies' mean size.", "series": ["Thermal ALD on Ni₂Al₃(10-11) with AlI3 and then H2, in which the metal's precursor changes", "Thermal ALD on Ni₂Al₃(10-11) from Ni(Me-amd)2, in which the co-reactant changes", "Thermal ALD from Ni(Me-amd)2 and AlI3 and then H2, in which the film or its face changes"], "conditions": "Ni(Me-amd)2 at 10 Pa for 2 s, then AlI3 at 100 Pa for 10 s, then H2 at 100 Pa for 10 s, each followed by 5 s in vacuum. Single AlI3 units are in equilibrium with larger molecules, which are taken to land as such units with no barrier.", "method": {"slab": "The slab was cut from the crystal at rev-vdW-DF2's lattice (a = 4.023, c = 4.895 Å), and is 8.5 Å thick, with its lowest 56% of atoms held and Al outermost. In rev-vdW-DF2 it had the lowest surface energy of 27 endings of 9 low-index faces that aren't polar, each in its smallest cell, at chemical potentials midway between those of the film's equilibria with its two neighbouring solids.", "dft": "Plane-wave PAW DFT in our DFT code. Each adsorbed fragment and each step was calculated alone on a slab about 11 to 14 Å wide. Learned potentials proposed poses and paths, and rev-vdW-DF2 gave the structures and the adsorbates' harmonic vibrations. r²SCAN+rVV10, optB88-vdW and RPBE are single points on those. optB88-vdW is close kin to rev-vdW-DF2, so their agreement shows little. RPBE has no dispersion, and can leave a molecule unbound on those structures, which acts as a false barrier to its landing, so its kinetics means little for bulky precursors.", "network": "The steps were listed by rule: the loss of each ligand, the scissions of small fragments, chosen transfers of H and of ligands, and the ways to volatile products. A step outside that list may be faster. A metal complex or silane that any of our cycles doses is taken only in the pose in which it lands, even where a step makes it on the face. Some have a form that is lower by 0.2 to about 2 eV, so such a step can be far too slow. A larger ligand breaks down only by the one or two routes that a rough search with the learned potential PET-MAD found easiest, and takes H in one order. That choice matters: for one Ru precursor, adding other cycles' carbon fragments cut the growth 7 to 600 times, and the precursor's own deposition thousands of times. The co-reactant by itself runs on all this cycle's steps, which depend on the precursor's ligands, so its own deposit, and whether growth counts as self-limited, can differ greatly between cycles on one face.", "rates": "Harmonic transition-state theory, on the adsorbates' own modes less a saddle's lowest, with those under 50 cm⁻¹ raised to that, and ideal gases with their full entropy. There's no tunnelling, and equivalent paths count once. Diffusion and a molecule's landing in its adsorbed state are assumed to have no barrier. An atom joins or leaves a solid, with no barrier, as a bare adatom. On a flat face a lone one usually lies well above the solid, so the last ligand may leave more easily at a real step or island. A metal atom can also do so with one of the face's O, as at a kink, and in a further run with one halogen. Either can give etching, which may or may not be real. Where DFT's layers of a compound film's own elements, or of Al or Zn, gather into islands, atoms also pass straight between those and the solids, which can speed etching as well as growth, though a step's values are a lone adatom's. Other atoms first have to leave theirs.", "simulation": "Our own mean-field rate equations, with 15 sites a nm² and nothing fitted to measurements, ran from the clean face for up to 100 cycles. Residues can go on building up for thousands, so even a growth that isn't marked as still changing may later fall, or stop. By-products never return, one with a metal, Si or B but no C or H leaves no faster than its vapour pressure in that functional allows (where it isn't also a reactant, and the calculated solids and 100 Pa of O2 can make it up; RPBE's is often many powers of ten above the others', and can give false etching), and the face keeps its structure. In a cycle, residues stay on top and block the face, and a solid that their chemical potentials favour is only noted. The precursor was also run by itself, on the steps that all its cycles on this face share, and once more with its metal's carbides, nitrides, oxides and phosphides free to grow and one atomic layer of the film within reach. Any carbon of its own can also become graphite, with no barrier, in a third such run, and in no other. In those three its own O, and its N except on a nitride, are crowded as its other fragments are. No other solid has a surface of its own, so the model can miss the growth of an oxide that ends a real window. The cycles ended sooner only where they repeated exactly, or were very slow to integrate. Any others are marked as still changing if their deposit varied by over 5% plus 0.005 atoms a nm² in the last 30, unless they swing. A swing's mean can depend on the time steps. The metal and each calculated compound of the film's two elements can grow, with no barrier to nucleation or to mixing, though a bare metal atom reaches a compound only through its pure solid, and one atomic layer of the earlier film can react in each cycle, or in the whole of a reactant's run by itself. Many windows rest on that depth. Bare foreign adatoms that are under 1e-20 a site name no solid, unless the face also holds islands of them, or bare carbon chains.", "crowding": "A fragment's binding weakens as in DFT's layers of it, or of one with the same two or more atoms other than H, and steeply beyond the densest, which a small cell can make too sharp for a large ligand. Any other, and NH3, is raised by the layer's spreading pressure times its van der Waals footprint, and if it's volatile by at most its binding. Any attraction in DFT's layers is left out, unless single atoms gather into islands. A gas with a calculated vapour pressure counts as volatile above 1e-4 Pa, a sharp switch that can itself start or stop the growth. Only this cycle's own layers lend their curves, so another cycle on this face may crowd the same fragment differently. A molecule that may lie on top of the layer takes almost no room, so one that evaporates slowly can pile up past a layer. A metal complex's saddle is raised as its reactants are, and any other by the mean of its two sides. There are no hydrogen bonds between unlike species, so NH3 and H2O are hindered too much. In 5678 of our rev-vdW-DF2 calculations of a fragment or a saddle in a layer of another, made after this rule was chosen, the mean rise was 0.52 eV, and 0.80 eV by this rule, whose mean error was 0.50 eV (77% of the rises' mean size). 40% of those layers were of O, CO, Cl or F, and 75% on pure metals. A full layer can jam, since a step's products need their whole size in it, which can give a false lack of growth. Growth can be very sensitive to those sizes: making one residue 7% smaller cut one cycle's a hundredfold, and giving fragments that differ only in H their own sizes, in place of one, moved some onsets by over 200 K, in several functionals alike. The model also assumes that H crowds only H, that bare metal atoms crowd only each other, that a co-reactant's own O, N, halogen, Si, B, Al or Zn species crowd only each other (but for O beside a halide or oxide precursor), and that all the rest crowd each other. In DFT's layers those groups do crowd each other. The assumption stands in for a real layer's defects and for reactions on top of it, so the groups' amounts can add up to more than a real face holds. One further run has a single group. Where a layer was calculated in two cells, and its lone fragment binds more strongly in the wider one than in the narrower, that gain is left out, as is any smaller repulsion."}, "checks_against_measurements": ["This model missed our pass mark against published processes (70% of each outcome right, and temperatures within 50 K, better than guessing their median and 75% in order). So did an earlier version, whose cases guided its changes. It ran at its own doses, on flat faces, and is fitted to no case, but wasn't built blind to any. Growth counted, self-limited or not, at any temperature that the paper tried, unless one foreign solid stayed favoured. The figures are rev-vdW-DF2's. Its new cases are too few for a pass. Of 6 processes that grew the metal, it grew it in 3, but all of those are just old cases with one more dose. In 6 that grew an oxide or a nitride, it grew no metal, but nothing else either. For 7 precursors, its temperatures of decomposition were a mean 219 K from the published ones (42% of the absolute temperature; +162 K with its sign), or 120 K (23%; +40 K) if their carbon can become graphite, against 85 K for guessing their median. Many of the published ones are only upper bounds, and one is disputed. On the old cases, which are no test of the changes, it grew the metal in 19 of the 24 that did (RPBE in 4, and rev-vdW-DF2 in 2 if every adsorbate crowds every other), and wrongly in 3 of the 11 that didn't. It was off by 78 K (16%; +58 K) in 18 lowest reported temperatures of growth, against 47 K for guessing, and by 267 K (50%; +255 K) in 8 of decomposition, or 126 K (24%; +37 K) with graphite, against 86 K. Temperatures outside 50 to 650 °C count as those ends, and without graphite 9 of the 15 precursors didn't decompose below 650 °C. Most of the processes that grew the metal burn the ligands of Ru, Rh or Ir, and none confirms the model's growth from a chloride, or of a silicide or an aluminide.", "The model also missed our pass mark on published processes for Co, Cu, Ni, Pt, W and four nitrides, with no silicide or aluminide among them. They were listed beforehand, but the model was then changed after runs on closely related cycles, and a few weren't calculated. In rev-vdW-DF2 it grew the metal in 13 of 15 that did (7 if every adsorbate crowds every other, and 4 in RPBE), though two of those were only a Cu precursor's own decomposition. The count stayed at 13 until more of nitrogen's steps were added, which made it 14, but that came after these results had been seen, so the gain is no test. It grew the metal in just 2 of 12 more that had been set aside as poorer tests. It grew a conducting nitride in 2 of 10 that did, and only from 450 °C. Of 28 that gave an oxide, another nitride or nothing, it wrongly grew the conductor in 11 (4 with that crowding), and nothing in 14. With O₂ or O₃ as the only co-reactant, all 12 processes of Co, Cu, Ni and W really gave oxides, but it gave the metal in 7. It was off by a mean 122 K (23% of the absolute temperature; +89 K with its sign) in 11 lowest reported temperatures of growth, most of all on the nitrides, against 79 K for guessing their median. In 11 temperatures of decomposition, many only bounds and none on Cu or Ni, it was off by 264 K (51%; +264 K), or 135 K (26%; +84 K) with graphite, against 66 K. Those figures count as 650 °C the 2 that didn't grow below that, and the 7 that didn't decompose (1 with graphite).", "Against the tabulated enthalpies of 26 whole reactions of 12 precursors (halides, carbonyls and RuO₄), for each molecule of precursor, the mean absolute error was 1.57 eV (47% of the mean size) in rev-vdW-DF2, 1.59 (47%) in r²SCAN+rVV10, 1.94 (57%) in optB88-vdW and 1.76 (52%) in RPBE. Every one was too far uphill in every method, so the methods' spread doesn't show this error. VASP repeated three of them in all but RPBE, and was a further 0.05 to 0.36 eV uphill (2% to 13% of the error). In rev-vdW-DF2, 93 differences between them of over 0.3 eV (5.1 on average) were 15% off, and 95% had the right sign. So rev-vdW-DF2 missed our pass mark (0.5 eV and 15%). For 3 that burn two precursors' ligands, the mean absolute error was 5.53 eV (8.9% of the mean size) in rev-vdW-DF2, 4.46 (7.1%) in r²SCAN+rVV10, 5.67 (9.1%) in optB88-vdW and 4.88 (7.8%) in RPBE. So rev-vdW-DF2 missed our pass mark (the same).", "Against 15 barriers of small molecules on Ru, Rh, Ir and NiAl, derived from measurements (three are those of functionals that match molecular beams, one of them RPBE), the mean absolute error was 0.41 eV (46% of the mean size) in rev-vdW-DF2, 0.50 (55%) in r²SCAN+rVV10, 0.35 (39%) in optB88-vdW and 0.16 (18%) in RPBE. On average rev-vdW-DF2 put the 7 from the gas 0.56 eV (77%) too low, the 5 splittings on the surface 0.29 eV (31%) too low and the 3 recombinations 0.28 eV (22%) too high. In rev-vdW-DF2, 29 differences between them of over 0.2 eV (0.87 on average) were 58% off, and 86% had the right sign. So rev-vdW-DF2 missed our pass mark (0.2 eV and 25%, with differences under 50% off and 85% right in sign). RPBE met it. Trends between faces are barely tested. No measured case had a halogen, a precursor or a large ligand, or was on Mo or a silicide.", "Against 9 binding energies of H, O and small molecules on Ru, Rh and Ir, derived from measurements, the mean absolute error was 0.33 eV (29% of the mean size) in rev-vdW-DF2, 0.49 (43%) in r²SCAN+rVV10, 0.33 (29%) in optB88-vdW and 0.29 (25%) in RPBE. In rev-vdW-DF2, all of them were too strong. RPBE's error is mostly that of NH₃ and two alkanes, which it binds too weakly or not at all. In rev-vdW-DF2, 7 differences between them of over 0.2 eV (0.61 on average) were 25% off, and 100% had the right sign. So rev-vdW-DF2 missed our pass mark (0.2 eV and 25%, with differences under 50% off and 85% right in sign). Trends between faces are barely tested. No measured case had a halogen, a precursor or a large ligand, or was on Mo or a compound."], "this_network": {"fragments": 66, "steps": {"with a saddle": 96, "with no saddle on their lowest proposed path": 3, "with an estimated top": 2, "dropped, since a fragment of theirs falls apart by itself": 1, "left out for want of a value": 1}, "layers": 15, "left_out": ["AlI* + H* → Al* + HI*"]}, "how_steps_are_given": "Each functional's list is the reaction energy and the barrier (electronic, in eV), and log10 of the rate constant per second at 200, 300 and 400 °C. All are for the bare face, and count from reactants that lie apart, so crowding changes them. A rate is the constant times each reactant's coverage, and a landing's is for one site at its dose's pressure. The bonds and the prefactor are rev-vdW-DF2's, and the prefactor goes with the electronic barrier at 300 °C. The lists of fastest steps rank only scissions, chosen transfers and desorption, and not additions or most other reverse steps, which may be faster.", "cycle": {"simulation": "rev-vdW-DF2's at 275 °C", "outcome": "self-limited growth, off the film's composition, with solid C favoured; the precursor by itself deposits more if its residues can form Ni3C (which is unstable to its elements at 300 °C, and so stands for an impure film)", "its last cycle's balance for each Ni atom, to two figures, without traces but with side reactions, which an endless supply of gas can make huge": "Ni(Me-amd)2(g) → Ni(s) + 0.88 CH3NC(CH3)NCH2(g) + 1.1 CH3CHNCH3(g) + 1.1 HCN(g) + 0.97 H2(g)", "doubt": "For its gases to leave at 275 °C, the model's crowding has to weaken their binding: CH3NC(CH3)NCH2's by at least 1.8 eV. On a real face they may stay, or react in another way.", "route": "One closed route along that cycle's net flows, for one unit of Ni. Others run beside it, so its net reaction needn't be the balance. On balance this route takes up no AlI3 and H2.", "net": {"reaction": "Ni(Me-amd)2(g) → Ni(s) + CH3NC(CH3)NCH2(g) + CH3CHNCH3(g) + HCN(g) + H2(g)", "electronic energy, and free energy at 200, 300 and 400 °C with each gas at 1 bar, in eV": {"rev-vdW-DF2": [2.37, -0.15, -0.59, -1.03], "r²SCAN+rVV10": [2.72, 0.2, -0.25, -0.69], "optB88-vdW": [2.32, -0.2, -0.64, -1.08], "RPBE": [1.7, -0.82, -1.26, -1.71]}, "agreement": "The functionals agree on the sign at 300 °C, where they differ by up to 1.01 eV, or 147% of its mean size.", "by_other_methods": {"about": "Enthalpy at 298 K, partly from measurement. The gases and the solid's free atoms are in each method, in Gaussians, with rev-vdW-DF2's vibrations. The atoms condense by their elements' measured enthalpies of sublimation (CRC Handbook, 2000), and a compound forms from its elements in rev-vdW-DF2. It has no spin–orbit coupling, whose lowering of a heavy atom would put deposition further downhill. No rate or simulation uses it. Against the tabulated enthalpies of 12 reductions of gaseous halides and oxides by H₂, the mean absolute error was 0.46 eV (20% of the mean size) in ωB97M-V, 0.55 (23%) in ωB97M(2) and 0.35 (15%) in CCSD(T). So ωB97M-V missed our pass mark (0.5 eV and 15%). On the 26 reactions by which the slabs' methods were checked, the mean absolute error was 0.72 eV (21% of the mean size) in ωB97M-V, 0.85 (25%) in ωB97M(2) and 0.32 (9.4%) in CCSD(T). On the 3 that burn ligands, the mean absolute error was 1.68 eV (2.7% of the mean size) in ωB97M-V, 1.68 (2.7%) in ωB97M(2) and 0.32 (2.1%) in CCSD(T) (on the 1 that gave a value). No scored case had Rh or Ir. The double hybrid ωB97M(2) can break down on Ni and Co complexes: it gives 4.0 eV for Ni(CO)4 → Ni + 4 CO, over twice CCSD(T)'s 1.9. No scored case had Co.", "enthalpy_at_25_°C_eV": {"CCSD(T)": 2.02, "ωB97M-V": 1.62, "ωB97M(2)": 2.48}}}, "doses": [{"dose": "Ni(Me-amd)2", "sum": "Ni(Me-amd)2(g) → Ni(s) + CH3NC(CH3)NCH2(g) + CH3CHNCH3(g) + HCN(g) + H2(g)", "steps": [{"step": "Ni(Me-amd)2(g) → Ni(Me-amd)2*", "rev-vdW-DF2": [-5.42, 0.0, 3.7, 3.7, 3.7], "r²SCAN+rVV10": [-5.64, 0.0, 3.7, 3.7, 3.7], "optB88-vdW": [-5.56, 0.0, 3.7, 3.7, 3.7], "RPBE": [-3.2, 0.0, 3.7, 3.7, 3.7]}, {"step": "Ni(Me-amd)2* → Ni(Me-amd)* + Me-amd*", "note": "Its lowest proposed path had no saddle. Any further barrier is the height of a pose on that path over the lowest one.", "rev-vdW-DF2": [-1.15, 0.11, 11.2, 11.5, 11.7], "r²SCAN+rVV10": [-1.14, 0.1, 11.4, 11.6, 11.8], "optB88-vdW": [-1.19, 0.08, 11.6, 11.8, 11.9], "RPBE": [-1.51, 0.07, 11.7, 11.8, 12.0], "log10_prefactor": 12.5}, {"step": "Ni(Me-amd)* → Ni(CH3NC(CH3)NCH2)* + H*", "rev-vdW-DF2": [-0.23, 0.66, 7.1, 8.1, 8.8], "r²SCAN+rVV10": [-0.22, 0.59, 7.9, 8.8, 9.4], "optB88-vdW": [-0.29, 0.74, 6.3, 7.4, 8.3], "RPBE": [-0.11, 0.74, 6.3, 7.4, 8.2], "bonds_at_the_saddle": "C–H 1.69 Å", "log10_prefactor": 13.9}, {"step": "Ni(CH3NC(CH3)NCH2)* → Ni* + CH3NC(CH3)NCH2*", "rev-vdW-DF2": [-0.21, 0.67, 5.4, 6.6, 7.5], "r²SCAN+rVV10": [-0.12, 0.78, 4.1, 5.6, 6.6], "optB88-vdW": [-0.25, 0.65, 5.5, 6.7, 7.6], "RPBE": [-0.38, 0.59, 6.2, 7.3, 8.1], "bonds_at_the_saddle": "Ni–N 3.17 Å", "log10_prefactor": 12.5}, {"step": "Me-amd* → CH3CNCH3* + CH3N*", "rev-vdW-DF2": [-0.53, 0.58, 6.9, 7.8, 8.5], "r²SCAN+rVV10": [-0.58, 0.67, 5.9, 7.0, 7.8], "optB88-vdW": [-0.63, 0.51, 7.6, 8.4, 9.0], "RPBE": [-0.17, 0.84, 4.1, 5.6, 6.6], "bonds_at_the_saddle": "N–C 1.96 Å", "log10_prefactor": 12.9}, {"step": "CH3NC(CH3)NCH2* → CH3NC(CH3)NCH2(g)", "rev-vdW-DF2": [4.07, 4.07, -23.0, -15.6, -10.4], "r²SCAN+rVV10": [4.34, 4.34, -25.9, -18.0, -12.5], "optB88-vdW": [4.17, 4.17, -24.0, -16.4, -11.1], "RPBE": [2.93, 2.93, -10.8, -5.6, -1.9], "log10_prefactor": 20.2}, {"step": "CH3N* → CH2N* + H*", "rev-vdW-DF2": [0.03, 0.8, 5.5, 6.8, 7.7], "r²SCAN+rVV10": [-0.03, 0.9, 4.4, 5.9, 6.9], "optB88-vdW": [-0.02, 0.77, 5.8, 7.0, 7.9], "RPBE": [0.1, 0.75, 6.1, 7.2, 8.0], "bonds_at_the_saddle": "C–H 1.70 Å", "log10_prefactor": 13.8}, {"step": "CH2N* → HCN* + H*", "rev-vdW-DF2": [0.16, 1.25, 1.2, 3.3, 4.8], "r²SCAN+rVV10": [0.2, 1.31, 0.7, 2.9, 4.4], "optB88-vdW": [0.07, 1.22, 1.6, 3.6, 5.1], "RPBE": [0.24, 1.31, 0.6, 2.8, 4.4], "bonds_at_the_saddle": "C–H 1.92 Å", "log10_prefactor": 14.4}, {"step": "CH3CNCH3* + H* → CH3CHNCH3*", "rev-vdW-DF2": [-0.03, 0.54, 7.7, 8.7, 9.4], "r²SCAN+rVV10": [0.04, 0.62, 6.9, 8.0, 8.8], "optB88-vdW": [0.02, 0.59, 7.1, 8.2, 9.0], "RPBE": [-0.2, 0.31, 10.2, 10.7, 11.2], "bonds_at_the_saddle": "C–H 1.55 Å", "log10_prefactor": 13.4}, {"step": "CH3CHNCH3* → CH3CHNCH3(g)", "rev-vdW-DF2": [2.3, 2.3, -5.6, -1.4, 1.4], "r²SCAN+rVV10": [2.42, 2.42, -6.9, -2.5, 0.5], "optB88-vdW": [2.39, 2.39, -6.5, -2.2, 0.8], "RPBE": [1.36, 1.36, 4.5, 6.9, 8.5], "log10_prefactor": 18.8}, {"step": "HCN* → HCN(g)", "rev-vdW-DF2": [2.47, 2.47, -8.6, -4.1, -0.9], "r²SCAN+rVV10": [2.66, 2.66, -10.7, -5.8, -2.4], "optB88-vdW": [2.54, 2.54, -9.4, -4.7, -1.5], "RPBE": [1.73, 1.73, -0.8, 2.4, 4.6], "log10_prefactor": 17.6}, {"step": "2 H* → H2*", "rev-vdW-DF2": [0.8, 1.05, 2.4, 4.2, 5.6], "r²SCAN+rVV10": [0.92, 1.19, 0.9, 3.0, 4.5], "optB88-vdW": [0.87, 1.13, 1.5, 3.5, 5.0], "RPBE": [0.73, 1.05, 2.3, 4.2, 5.6], "bonds_at_the_saddle": "H–H 0.92 Å", "log10_prefactor": 13.4}, {"step": "H2* → H2(g)", "rev-vdW-DF2": [0.05, 0.05, 11.5, 11.4, 11.3], "r²SCAN+rVV10": [0.05, 0.05, 11.5, 11.4, 11.3], "optB88-vdW": [0.06, 0.06, 11.3, 11.3, 11.2], "RPBE": [-0.01, 0.0, 12.1, 11.9, 11.8], "log10_prefactor": 11.8}, {"step": "Ni* → Ni(s)", "reaction_energy_eV": {"rev-vdW-DF2": 0.06, "r²SCAN+rVV10": -0.2, "optB88-vdW": 0.13, "RPBE": 0.2}}]}]}, "competing_reactions": {"fastest_steps_of_each_reactant_and_ligand": {"Ni(Me-amd)2*": [{"step": "Ni(Me-amd)2* → Ni(Me-amd)* + Me-amd*", "values": "as above"}, {"step": "Ni(Me-amd)2* → Ni(CH3NC(CH3)NCH2)(Me-amd)* + H*", "rev-vdW-DF2": [-0.66, 1.34, 0.5, 2.8, 4.4], "r²SCAN+rVV10": [-0.62, 1.5, -1.2, 1.4, 3.2], "optB88-vdW": [-0.79, 1.32, 0.7, 3.0, 4.5], "RPBE": [-0.49, 1.32, 0.7, 2.9, 4.5], "bonds_at_the_saddle": "C–H 2.14 Å", "log10_prefactor": 14.5}, {"step": "Ni(Me-amd)2* + H* → Ni(Me-amd)* + HMe-amd*", "note": "Its top is the highest of several saddles.", "rev-vdW-DF2": [-0.62, 1.47, -2.9, -0.3, 1.6], "r²SCAN+rVV10": [-0.59, 1.59, -4.2, -1.4, 0.7], "optB88-vdW": [-0.59, 1.54, -3.7, -0.9, 1.0], "RPBE": [-0.69, 1.74, -5.9, -2.7, -0.5], "bonds_at_the_saddle": "Ni–N 1.99 Å, N–H 1.53 Å", "log10_prefactor": 12.6}, {"step": "Ni(Me-amd)2* → Ni(Me-amd)2(g)", "rev-vdW-DF2": [5.42, 5.42, -35.3, -25.4, -18.4], "r²SCAN+rVV10": [5.64, 5.64, -37.6, -27.3, -20.0], "optB88-vdW": [5.56, 5.56, -36.7, -26.6, -19.4], "RPBE": [3.2, 3.2, -11.6, -5.9, -1.8], "log10_prefactor": 22.3}], "AlI3*": [{"step": "AlI3* → AlI2* + I*, with no saddle by assumption", "note": "Many starts of AlI3* fell apart as they relaxed on the learned potential PET-MAD, so the simulation lets it split and rejoin with no saddle, beside any path that has one. DFT didn't test that.", "reaction_energy_eV": {"rev-vdW-DF2": -0.09, "r²SCAN+rVV10": -0.03, "optB88-vdW": -0.08, "RPBE": -0.24}}, {"step": "AlI3* → AlI2* + I*", "rev-vdW-DF2": [-0.09, 0.25, 10.2, 10.7, 11.0], "r²SCAN+rVV10": [-0.03, 0.33, 9.4, 10.0, 10.4], "optB88-vdW": [-0.08, 0.26, 10.1, 10.6, 10.9], "RPBE": [-0.24, 0.26, 10.1, 10.6, 10.9], "bonds_at_the_saddle": "Al–I 3.53 Å", "log10_prefactor": 12.9}, {"step": "AlI3* → AlI3(g)", "rev-vdW-DF2": [2.92, 2.92, -13.2, -8.0, -4.3], "r²SCAN+rVV10": [3.02, 3.02, -14.2, -8.8, -5.0], "optB88-vdW": [3.01, 3.01, -14.1, -8.7, -5.0], "RPBE": [1.97, 1.97, -3.0, 0.5, 2.9], "log10_prefactor": 17.8}], "H2*": [{"step": "H2* → H2(g)", "values": "as above"}, {"step": "H2* → 2 H*", "rev-vdW-DF2": [-0.8, 0.24, 8.2, 8.4, 8.6], "r²SCAN+rVV10": [-0.92, 0.27, 7.9, 8.2, 8.4], "optB88-vdW": [-0.87, 0.26, 8.0, 8.3, 8.5], "RPBE": [-0.73, 0.32, 7.3, 7.7, 8.0], "bonds_at_the_saddle": "H–H 0.92 Å", "log10_prefactor": 10.6}], "Me-amd*": [{"step": "Me-amd* → CH3CNCH3* + CH3N*", "values": "as above"}, {"step": "Me-amd* → CH3NC(CH3)NCH2* + H*", "rev-vdW-DF2": [-0.2, 1.17, 0.8, 2.6, 3.9], "r²SCAN+rVV10": [-0.2, 1.26, -0.2, 1.8, 3.2], "optB88-vdW": [-0.27, 1.16, 0.9, 2.7, 4.0], "RPBE": [-0.09, 1.68, -4.6, -1.8, 0.1], "bonds_at_the_saddle": "C–H 1.65 Å", "log10_prefactor": 12.9}]}, "the_precursor_alone": {"about": "One dose and purge of the precursor on the clean face at 400 °C, in rev-vdW-DF2's simulation.", "gases_given_off_less_taken_up_per_nm2": {"H2(g)": 34, "CH3CHNCH3(g)": 34, "Ni(Me-amd)2(g)": -31, "HCN(g)": 30, "CH3NC(CH3)NCH2(g)": 26, "CH3NCCH2(g)": 1.5, "C2H2(g)": 0.14}, "left_on_each_nm2": {"Ni*": 11, "N*": 5.7, "C*": 4.6, "CH*": 0.53, "Al(Me-amd)*": 0.28}, "doubt": "For its gases to leave at 400 °C, the model's crowding has to weaken their binding: CH3NC(CH3)NCH2's by at least 1.3 eV. On a real face they may stay, or react in another way.", "one_of_its_routes": "Ni(Me-amd)2(g) → Ni* + CH3NC(CH3)NCH2(g) + CH3CHNCH3(g) + HCN(g) + H2(g)", "steps": [{"step": "Ni(Me-amd)2(g) → Ni(Me-amd)2*", "values": "as above"}, {"step": "Ni(Me-amd)2* → Ni(Me-amd)* + Me-amd*", "values": "as above"}, {"step": "Ni(Me-amd)* → Ni(CH3NC(CH3)NCH2)* + H*", "values": "as above"}, {"step": "Ni(CH3NC(CH3)NCH2)* → Ni* + CH3NC(CH3)NCH2*", "values": "as above"}, {"step": "Me-amd* → CH3CNCH3* + CH3N*", "values": "as above"}, {"step": "CH3NC(CH3)NCH2* → CH3NC(CH3)NCH2(g)", "values": "as above"}, {"step": "CH3N* → CH2N* + H*", "values": "as above"}, {"step": "CH2N* → HCN* + H*", "values": "as above"}, {"step": "CH3CNCH3* + H* → CH3CHNCH3*", "values": "as above"}, {"step": "CH3CHNCH3* → CH3CHNCH3(g)", "values": "as above"}, {"step": "HCN* → HCN(g)", "values": "as above"}, {"step": "2 H* → H2*", "values": "as above"}, {"step": "H2* → H2(g)", "values": "as above"}]}, "by_thermodynamics": {"about": "Each reactant's most favourable overall reaction by itself or with the film, whatever its rate, among the calculated solids and this network's gases, by rev-vdW-DF2's free energy at 300 °C.", "Ni(Me-amd)2": {"reaction": "5 Ni2Al3(s) + Ni(Me-amd)2(g) → 11 NiAl(s) + 4 AlN(s) + 7/2 C(s) + 9/2 CH4(g)", "electronic energy, and free energy at 200, 300 and 400 °C with each gas at 1 bar, in eV": {"rev-vdW-DF2": [-14.89, -16.93, -17.27, -17.59], "r²SCAN+rVV10": [-16.04, -18.08, -18.42, -18.74], "optB88-vdW": [-15.31, -17.34, -17.68, -18.01], "RPBE": [-13.15, -15.18, -15.52, -15.85]}, "agreement": "The functionals agree on the sign at 300 °C, where they differ by up to 2.90 eV, or 17% of its mean size."}, "AlI3": "none", "H2": "none"}, "decomposition_in_the_gas": {"method": "Single points in Gaussian bases in our DFT code, on PBE0-D3(BJ) structures, for the single steps that a search with the learned potential OrbMol-v2 found likeliest. Saddles have transition-state theory's rates, and bonds that break without one a ceiling, from rejoining at every collision. The rates are for 10 Pa of the vapour in 100 Pa of N2, and are forward ones alone, so less is lost where the products rejoin. Surfaces, chains and routes of several steps aren't counted, and can be far faster. Against 5 measured rates of silanes' and aluminium alkyls' eliminations at high pressure, the rates were off by a mean factor of 18.1 in ωB97M-V, 19.8 in PBE0-D3(BJ) and 86.0 in r²SCAN-D4. As free-energy barriers, in ωB97M-V, 8 differences between them of over 0.2 eV (0.68 on average) were 29% off, and 100% had the right sign. So ωB97M-V missed our pass mark (tenfold, with differences under 50% off and 85% right in sign). No transition metal's rate was checked, nor the slowing at low pressure. These rates aren't in the simulation.", "Ni(Me-amd)2": {"fastest_at_400_°C": "Ni(Me-amd)2 → NiH(Me-amd) + CH3NC(CH3)NCH2", "doubts": ["Some of these results are doubtful; see the notes after them."], "log10 of a ceiling on the calculated channels' forward rate per second at 200, 300 and 400 °C": {"ωB97M-V": [-7.4, -2.3, 1.3], "PBE0-D3(BJ)": [-8.8, -3.4, 0.4], "r²SCAN-D4": [-7.5, -3.5, -0.3], "ωB97M(2)": [-10.5, -4.7, -1.8], "CCSD(T)": [-9.3, -5.1, -1.8]}, "notes_on_the_results": {"doubts": ["The fastest channel, Ni(Me-amd)2 → NiH(Me-amd) + CH3NC(CH3)NCH2, needs a change of spin, so its real rate may be lower by many powers of ten.", "ωB97M-V's energy of Ni(Me-amd)2 → NiH(Me-amd) + CH3NC(CH3)NCH2 is 43 kJ/mol below CCSD(T)'s 326 (both electronic), so the main value is unsure.", "The energy of Ni(Me-amd)2 → NiH(Me-amd) + CH3NC(CH3)NCH2 by ωB97M(2) lies 43 kJ/mol outside the other functionals' 283 to 305 (all electronic). Either side may be wrong."]}}, "AlI3": {"fastest_at_400_°C": "AlI3 → AlI2 + I", "log10 of a ceiling on the calculated channels' forward rate per second at 200, 300 and 400 °C": {"ωB97M-V": [-21.0, -15.3, -11.3], "PBE0-D3(BJ)": [-20.9, -15.2, -11.2], "r²SCAN-D4": [-20.4, -14.8, -10.9], "ωB97M(2)": [-22.0, -16.1, -12.0], "CCSD(T)": [-21.9, -16.1, -12.0]}, "notes_on_the_results": {"doubts": ["The splitting of Al2I6 isn't counted as decomposition. In ωB97M-V, 14.1% of the formula units in 10 Pa are single AlI3 at 100 °C, and 100% at 400 °C. The total lacks their reactions with each other, and the oligomers' own channels."]}}, "H2": {"fastest_at_400_°C": "H2 → 2 H", "log10 of a ceiling on the calculated channels' forward rate per second at 200, 300 and 400 °C": {"ωB97M-V": [-39.8, -31.6, -25.8], "PBE0-D3(BJ)": [-38.0, -30.1, -24.5], "r²SCAN-D4": [-39.4, -31.3, -25.6], "ωB97M(2)": [-39.8, -31.6, -25.8], "CCSD(T)": [-40.2, -31.9, -26.1]}}}}, "simulated_growth": {"about": "Simulated every 25 °C. Growth is the metal's atoms a nm² in the last cycle, and counts from 0.15. It's unlimited, as in chemical vapour deposition, if it's over 30 or if a dose of the precursor by itself still deposits over a quarter as much after 200 to 1,900 s of it, on the shared steps, which lack any traps or routes that this cycle's add. That deposit may then still be changing, by tenfold or more. What one reactant deposits otherwise is named at about that share, and etching is a net loss of the metal. Such rates assume an endless supply of gas. Self-limited growth needn't be saturated, since the cycle may clear the residues that stop a reactant by itself. A window is where growth is self-limited, the metal's share of the deposit is within 9 at.% of the film's, the precursor doesn't go on depositing with its residues, and no foreign solid is named. One is named only if it's favoured at the end of every dose (in unlimited growth, of the precursor's), among the elements and the incomplete set of compounds, nearly all binary, that were calculated. The face also has to hold over one atom a nm² of each of its foreign elements, even if only in whole ligands, so a solid may be favoured within a window too. Of several, the one that gains most for each of its atoms is named, though another may be more stable. All four functionals put every checked deposition from a halide, a carbonyl or RuO4 too far uphill, by about half of its enthalpy's mean size, so a lack of growth, or etching, may be false even where they agree.", "doubt": "Any metal from the precursor by itself grows at this compound face's rates, though it would soon cover the face, so such growth may be false. As the precursor lands, a ligand already lets go of much of its hold on the metal, so its binding includes that, and its first barriers aren't those of the whole molecule. Whether a search finds such a form is partly chance, and can make similar precursors' binding differ by over 2 eV. The precursor's carbon has no sink in the model's main runs, so any that stays shuts the face, and limits the growth by assumption. A lack of deposition by the precursor alone, or a window's upper end, is therefore no sign that it's stable. In the other limit, if its carbon can also become graphite with no barrier, which may be too easy, the precursor alone first goes on depositing at 100 °C in rev-vdW-DF2. Only bare C atoms and chains become graphite, so any other fragments can jam the face, and delay that by over 100 K. Growth counts as self-limited at 225 to 300, 400 and 575 to 650 °C in rev-vdW-DF2, though it's unlimited at a lower temperature. Only thresholds tell the two apart, so it may still rise in step with the dose. At 100 °C in RPBE, where no growth is given, Ni starts to deposit within 200 more cycles, though perhaps not as the pure film. A functional was run so long at one temperature at most, so growth may start late at others too. Near or below the simulated amounts of C* and N*, DFT's layers rebuild the face or react, so their saturation is unsure, and a real face may go on reacting.", "rev-vdW-DF2": {"outcomes": {"50 to 75 °C": "no growth of Ni2Al3, with solid AlN favoured", "100 °C": "unlimited growth, off the film's composition, with solid C favoured", "125 to 200 °C": "no growth of Ni2Al3, with solid C favoured", "225 to 250 °C": "self-limited growth, off the film's composition, with solid C favoured", "275 °C": "self-limited growth, off the film's composition, with solid C favoured; the precursor by itself deposits more if its residues can form Ni3C (which is unstable to its elements at 300 °C, and so stands for an impure film)", "300 °C": "self-limited growth, off the film's composition, with solid AlN favoured", "325 to 375 °C": "no growth of Ni2Al3, with solid AlN favoured", "400 °C": "self-limited growth, off the film's composition, with solid AlN favoured", "425 to 550 °C": "no growth of Ni2Al3, with solid AlN favoured", "575 to 650 °C": "self-limited growth, off the film's composition, with solid AlN favoured"}, "°C": [100, 150, 200, 250, 300, 350, 400], "Ni in a cycle": [0.78, 0.099, 0.12, 1.3, 0.72, 0, 0.55], "Al in a cycle": [0, 0, 0, 0, 0, 0.0087, 0.37], "Ni from the precursor alone, with no sink for its carbon": [0.44, 0.015, 0, 0, 0.019, 0.026, 0.023], "the same if its residues can form solids": [0.44, 0.015, 0, 0.19, 0.076, 0, 0], "Ni from the precursor alone, if its residues can form solids, and its carbon graphite, with no barrier": [0.44, 0.015, 0, 0.19, 0.076, 0, 0], "still_changing_in_the_last_cycle": "50, 100 to 175, 225 to 350, 400 and 450 to 525 °C", "earlier_cycles_that_did_grow_where_the_last_doesn't,_if_ten_or_more": {"75 °C": 18, "125 °C": 63, "150 °C": 81, "175 °C": 53, "200 °C": 26, "325 °C": 83, "350 °C": 43, "375 °C": 26}, "C left in broken ligands by its first dose": [11, 5.0, 5.2, 5.2, 4.8, 4.9, 5.2], "at_75_°C_where_the_cycles_give_no_growth": {"left_on_each_nm2": {"Ni*": 10, "CH2N*": 6.6, "NiI2*": 3.1, "H*": 2.0}, "most_limiting_step": "None was confirmed. Making 2/3 Ni(s) + Al* → 1/3 Ni2Al3(s) ten times faster both ways raises the growth a few cycles later from 0.0039 to 0.0086, the most of 12 tried that pile up no residue, but that gain fades. Over the last 20 of 200 more cycles the mean growth is 0.1 with that haste, and 0.1 without. No other step was followed so long."}}, "r²SCAN+rVV10": {"outcomes": {"50 to 100 °C": "no growth of Ni2Al3, with solid AlN favoured", "125 to 225 °C": "no growth of Ni2Al3, with solid C favoured", "250 to 325 °C": "self-limited growth, off the film's composition, with solid C favoured", "350 to 525 °C": "no growth of Ni2Al3, with solid AlN favoured", "550 to 650 °C": "self-limited growth, off the film's composition, with solid AlN favoured"}, "°C": [100, 150, 200, 250, 300, 350, 400], "Ni in a cycle": [0.06, 0, 0, 0.3, 0.32, 0.14, 0.0075], "Al in a cycle": [0, 0, 0, 0, 0, 0, 0.012], "Ni from the precursor alone, with no sink for its carbon": [0, 0.0052, 0, 0, 0, 0.024, 0.02], "Ni from the precursor alone, if its residues can form solids, and its carbon graphite, with no barrier": [0, 0.0052, 0, 0, 0.021, 0.043, 0.016], "still_changing_in_the_last_cycle": "100 to 125 and 225 to 650 °C", "earlier_cycles_that_did_grow_where_the_last_doesn't,_if_ten_or_more": {"125 °C": 30, "150 °C": 10, "350 °C": 97, "375 °C": 62, "400 °C": 45}, "C left in broken ligands by its first dose": [14, 12, 5.3, 5.3, 4.9, 4.8, 4.9], "at_225_°C_where_the_cycles_give_no_growth": {"left_on_each_nm2": {"N*": 5.5, "CH2*": 3.8, "NiI2*": 3.1, "Ni*": 1.9}, "most_limiting_step": "CH2N* → HCN* + H*, in the dose and purge of Ni(Me-amd)2. Its barrier on the bare face is 1.31 eV. Made ten times faster both ways, it raises the growth a few cycles later from 0.0027 to 0.0062, the most of 1 tried that pile up no residue. Over the last 20 of 200 more cycles the mean growth is 0.18 with that haste, and 0.041 without."}}, "optB88-vdW": {"outcomes": {"50 to 75 °C": "no growth of Ni2Al3, with solid AlN favoured", "100 to 225 °C": "no growth of Ni2Al3, with solid C favoured", "250 to 300 °C": "self-limited growth, off the film's composition, with solid C favoured", "325 to 375 °C": "no growth of Ni2Al3, with solid AlN favoured", "400 °C": "self-limited growth, off the film's composition, with solid AlN favoured", "425 to 625 °C": "no growth of Ni2Al3, with solid AlN favoured", "650 °C": "self-limited growth, off the film's composition, with solid AlN favoured"}, "°C": [100, 150, 200, 250, 300, 350, 400], "Ni in a cycle": [0.021, 0, 0.011, 0.22, 0.15, 0.013, 0.28], "Al in a cycle": [0, 0, 0, 0, 0, 0.0053, 0.18], "Ni from the precursor alone, with no sink for its carbon": [0.024, 0, 0, 0, 0.0082, 0, 0.006], "Ni from the precursor alone, if its residues can form solids, and its carbon graphite, with no barrier": [0.024, 0, 0, 0.019, 0.021, 0, 0], "still_changing_in_the_last_cycle": "75, 225 to 350, 400 and 550 to 575 °C", "earlier_cycles_that_did_grow_where_the_last_doesn't,_if_ten_or_more": {"100 °C": 10, "125 °C": 10, "325 °C": 73, "350 °C": 42, "375 °C": 25}, "C left in broken ligands by its first dose": [9.7, 5.1, 5.3, 5.3, 5.0, 4.9, 5.3], "at_225_°C_where_the_cycles_give_no_growth": {"left_on_each_nm2": {"Ni*": 8.9, "N*": 5.7, "CH2*": 4.5, "NiI2*": 3.1}}}, "RPBE": {"outcomes": {"50 to 100 °C": "no growth of Ni2Al3, with solid AlN favoured", "125 °C": "unlimited growth, off the film's composition, with solid C favoured", "150 to 400 °C": "no growth of Ni2Al3, with solid C favoured", "425 to 500 °C": "no growth of Ni2Al3, with solid AlN favoured", "525 to 575 °C": "etching, with solid AlN favoured", "600 °C": "etching, with solid AlN favoured; a dose converts or removes nearly all of the main solid within reach, so the amounts may depend on that assumed depth", "625 to 650 °C": "etching; a dose converts or removes nearly all of the main solid within reach, so the amounts may depend on that assumed depth"}, "°C": [100, 150, 200, 250, 300, 350, 400], "Ni in a cycle": [0.035, 0, 0, 0, -0.0079, 0.019, 0.14], "Al in a cycle": [0, 0, 0, 0, -0.012, 0.016, 0.1], "Ni from the precursor alone, with no sink for its carbon": [0.37, 0, 0, 0, 0, 0, 0], "Ni from the precursor alone, if its residues can form solids, and its carbon graphite, with no barrier": [0.37, 0, 0, 0, 0, 0, 0.017], "still_changing_in_the_last_cycle": "100 to 125, 350 to 375 and 425 to 525 °C", "earlier_cycles_that_did_grow_where_the_last_doesn't,_if_ten_or_more": {"175 °C": 14}, "C left in broken ligands by its first dose": [5.8, 3.6, 3.8, 4.6, 3.7, 3.0, 2.9], "at_100_°C_where_the_cycles_give_no_growth": {"left_on_each_nm2": {"Ni*": 9.1, "CH2N*": 3.3, "NiI2*": 3.2, "N*": 1.7}, "Ni in a cycle, as the mean of the last 20 of 200 more": 1.1, "most_limiting_step": "CH2N* → HCN* + H*, in the dose and purge of AlI3. Its barrier on the bare face is 1.31 eV. Made ten times faster both ways, it raises the growth a few cycles later from 0.041 to 0.43, the most of 13 tried that pile up no residue. Over the last 20 of 200 more cycles the mean growth is 11 with that haste, and 1.1 without."}}, "rev-vdW-DF2, if every adsorbate crowds every other": {"50 to 175 °C": "no growth of Ni2Al3, with solid AlN favoured", "200 to 300 °C": "no growth of Ni2Al3, with solid C favoured", "325 to 650 °C": "no growth of Ni2Al3, with solid AlN favoured"}, "rev-vdW-DF2, if a metal atom can join or leave the film with one halogen, as at a kink": {"50 to 75 °C": "no growth of Ni2Al3, with solid AlN favoured", "100 °C": "unlimited growth, off the film's composition, with solid C favoured", "125 to 200 °C": "no growth of Ni2Al3, with solid C favoured", "225 to 250 °C": "self-limited growth, off the film's composition, with solid C favoured", "275 °C": "self-limited growth, off the film's composition, with solid C favoured; the precursor by itself deposits more if its residues can form Ni3C (which is unstable to its elements at 300 °C, and so stands for an impure film)", "300 °C": "self-limited growth, off the film's composition, with solid AlN favoured", "325 to 375 °C": "no growth of Ni2Al3, with solid AlN favoured", "400 °C": "self-limited growth, off the film's composition, with solid AlN favoured", "425 to 550 °C": "no growth of Ni2Al3, with solid AlN favoured", "575 to 650 °C": "self-limited growth, off the film's composition, with solid AlN favoured"}}, "one_simulated_cycle": {"about": "Cycle 100 of rev-vdW-DF2's simulation at 275 °C, on each nm². Only the largest amounts are given.", "doses": [{"dose": "Ni(Me-amd)2", "gases_given_off_less_taken_up": {"H2(g)": 1.0, "CH3CHNCH3(g)": 1.0, "HCN(g)": 0.98, "Ni(Me-amd)2(g)": -0.89, "CH3NC(CH3)NCH2(g)": 0.79}, "left_after_its_purge": {"Ni*": 12, "N*": 11, "NiI2*": 3.3, "CH*": 0.85, "CH2*": 0.3}, "change_in_solids": {"Ni(s)": 0.89}}, {"dose": "AlI3", "gases_given_off_less_taken_up": {"H2(g)": 0.1}, "left_after_its_purge": {"Ni*": 12, "N*": 11, "NiI2*": 3.3, "CH*": 1.0, "CH2*": 0.11}, "change_in_solids": {}}, {"dose": "H2", "gases_given_off_less_taken_up": {"H2(g)": -0.24, "CH3(g)": 0.013, "CH4(g)": 0.0057}, "left_after_its_purge": {"Ni*": 12, "N*": 11, "NiI2*": 3.3, "CH*": 0.62, "CH2*": 0.51}, "change_in_solids": {}}], "atoms_still_piling_up_in_each_cycle": {"N": 0.019}}, "simulated_window_up_to_400_°C": {"rev-vdW-DF2": "none", "r²SCAN+rVV10": "none", "optB88-vdW": "none", "RPBE": "none", "agreement": "No functional has one.", "rev-vdW-DF2, if every adsorbate crowds every other": "none", "rev-vdW-DF2, if the steps whose tops weren't found have no barrier": "none", "rev-vdW-DF2, if a metal atom can join or leave the film with one halogen, as at a kink": "none", "self-limited growth, without the window's other conditions": {"rev-vdW-DF2": "225 to 300 and 400 °C", "r²SCAN+rVV10": "250 to 325 °C", "optB88-vdW": "250 to 300 and 400 °C", "RPBE": "none"}}}